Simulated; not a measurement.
{"formula": "Ge4Se3S", "space_group": "P-1", "property": "a dopant's or impurity's charge states, levels and formation energy", "of": {"defect": "O on Se's site", "site": ["Se", "2i", 0.2075, 0.697, 0.1512]}, "series": ["Guests on Se's site in Ge4Se3S (P-1)", "O on Se's site in different crystals"], "results": {"r²SCAN+rVV10": {"method": {"name": "r²SCAN+rVV10 supercell at one k-point, searched from several starting structures in PBEsol, corrected for its size, and set against HSE06's band edges, with the energies of the states that are stable or nearly so from a larger supercell of 144 atoms at four k-points", "program": "VASP 6.6.1 for the supercells and the alignment of the band edges, and our DFT code for the host's permittivities, gap in HSE06 and competing phases, with our own scripts for the search, the relaxations and the size correction", "known_error": "As it's run here, against 16 measured levels of s and p elements on a site (12 in Si or Ge), this method was 0.09 eV off on average, or 7% of the gap (34% at worst), where guessing mid-gap is 31% off. That passed our mark. It gave no value for 2 more. The tests of the method as it's run here weren't blind: the calculation, and our rules for which values count, were refined after results on those cases had been seen, though nothing was fitted to them. Formation energies were checked only for 8 interstitial 3d metals in Si, and were 0.43 eV (16%) from measured ones on average, and mostly too low.", "formation_energies": "They are VASP's, all raised by 0.10 eV, which is our DFT code's difference from it on single points at a charge of 0, each with its own elements. That is because VASP's PAW files here are lighter."}, "values": {"host_band_gap_in_HSE06_eV": 1.46, "stable_charges": [0], "further_charges_may_be_stable": true, "transition_levels": [], "formation_energy_with_fermi_level_at_valence_band_top_eV": {"0": 1.07}, "formation_energy_with_fermi_level_in_mid_gap_eV": 1.07, "growth_for_these_energies": {"favours_the_defect": "most", "chemical_potentials_from_elements_at_0_K_eV": {"O": -2.85, "Se": -0.48}, "in_equilibrium_with": ["the phases into which the crystal would decompose, in its place", "elemental Ge", "solid GeSe from Alexandria", "solid GeO₂ from the Materials Project"]}}, "bader_charges": {"method": "Bader's partition of r²SCAN+rVV10's density in our DFT code, on VASP's structures and spins, in units of e. They are usually much smaller than formal charges.", "by_the_cell's_charge": {"0": {"guest": -1.27, "atom_that_it_replaces": -0.68, "nearest_neighbours": [{"element": "Ge", "count": 3, "mean_charge": 0.93, "in_the_perfect_crystal": 0.72}]}, "−2": {"guest": -1.29, "atom_that_it_replaces": -0.68, "nearest_neighbours": [{"element": "Ge", "count": 3, "mean_charge": 0.83, "in_the_perfect_crystal": 0.72}]}}}, "second_code": {"method": "Our DFT code repeated the stable states in r²SCAN+rVV10 as single points on VASP's structures and spins, with its own PAW files and its own energies of the elements. It then searched each for a lower electronic state, with the spin free and the atoms held. The structures, the band edges, any change in a larger supercell and any hydrogen-like estimate are taken from the first calculation, so those aren't checked.", "formation_energy_from_the_elements_in_mid_gap": {"VASP_eV": -1.4, "dft_eV": -1.3, "difference_as_percent": 7.1}, "search_by_charge": {"0": "It found no state more than 0.05 eV lower.", "−2": "It found no state more than 0.05 eV lower."}}}, "HSE06": {"method": {"name": "HSE06 supercell at one k-point, with the atoms relaxed from where r²SCAN+rVV10 left them after a search in PBEsol, and corrected for its size, with r²SCAN+rVV10's changes of energy in a larger supercell of 144 atoms at four k-points", "program": "Our DFT code, after the semilocal runs in VASP 6.6.1, with our own scripts for the search, the relaxations and the size correction", "known_error": "As it's run here, against 18 measured levels of s and p elements on a site (13 in Si or Ge), this method was 0.08 eV off on average, or 9% of the gap (36% at worst), and mostly too high, where guessing mid-gap is 32% off. That passed our mark. The tests of the method as it's run here weren't blind: the calculation, and our rules for which values count, were refined after results on those cases had been seen, though nothing was fitted to them."}, "values": {"host_band_gap_eV": 1.46, "stable_charges": [0, -2], "further_charges_may_be_stable": true, "transition_levels": [{"charges": "0/-2", "above_valence_band_eV": 1.42, "below_conduction_band_eV": 0.05}]}}, "DD-RSH-CAM": {"method": {"name": "DD-RSH-CAM supercell at one k-point, with the atoms relaxed from where r²SCAN+rVV10 left them after a search in PBEsol, and corrected for its size, with r²SCAN+rVV10's changes of energy in a larger supercell of 144 atoms at four k-points", "program": "Our DFT code, after the semilocal runs in VASP 6.6.1, with our own scripts for the search, the relaxations and the size correction", "known_error": "As it's run here, against 16 measured levels of s and p elements on a site (13 in Si or Ge), this method was 0.10 eV off on average, or 10% of the gap (42% at worst), and mostly too high, where guessing mid-gap is 31% off. That passed our mark. It gave no value for 2 more. The tests of the method as it's run here weren't blind: the calculation, and our rules for which values count, were refined after results on those cases had been seen, though nothing was fitted to them."}, "values": {"host_band_gap_eV": 1.41, "stable_charges": [0, -2], "further_charges_may_be_stable": true, "transition_levels": [{"charges": "0/-2", "above_valence_band_eV": 1.37, "below_conduction_band_eV": 0.04}]}}}, "agreement": "The functionals r²SCAN+rVV10, HSE06 and DD-RSH-CAM disagree on whether this defect can turn negative (an acceptor level): in r²SCAN+rVV10 it is stable at a charge of 0; in HSE06 and DD-RSH-CAM at 0 and −2. A level counts here however deep it is, and needn't dope the crystal. In r²SCAN+rVV10 a state at a disputed charge isn't counted, so that difference may not be real. Further charges may be stable in each. The one level that can be compared is (0/−2): HSE06 and DD-RSH-CAM put it 97% and 97% of the way up their gaps, and differ by under 1% of the gap. These results aren't independent: the hybrids start from r²SCAN+rVV10's structures and spins, or from each other's, and try no other charge, and r²SCAN+rVV10 takes HSE06's band edges.", "formation_energy_from_the_elements_in_mid_gap": {"about": "The guest comes from its element at 0 K, and any atom that it replaces returns to its own, so no compound limits their chemical potentials. The Fermi level is in the middle of HSE06's gap, and each method has its own lowest charge there. The elements have r²SCAN's structures and magnetic orders in each method, but for weak moments and moves worth under 0.05 eV, and any change that r²SCAN found in a larger supercell is added in each. Unless it's noted otherwise, the r²SCAN and rev-vdW-DF2 values are VASP's, shifted by our DFT code's difference from it on single points in r²SCAN. The HSE06 value comes from the same code and supercells as its levels, with no dispersion forces. The rev-vdW-DF2 value comes from single points in VASP on r²SCAN's structures and spins, at each charge within 0.5 eV of the lowest in r²SCAN. HSE06's and rev-vdW-DF2's formation energies haven't been checked against measurements.", "r²SCAN+rVV10": {"program": "VASP, shifted towards our DFT code", "charge": 0, "energy_eV": -1.3}, "HSE06": {"program": "our DFT code", "charge": 0, "energy_eV": -1.15, "by_charge_with_fermi_level_at_valence_band_top_eV": {"0": -1.15, "−2": 1.68}}, "rev-vdW-DF2": {"program": "VASP, shifted towards our DFT code", "charge": 0, "energy_eV": -1.35}, "agreement": {"on_the_sign": "they agree", "spread_eV": 0.2, "spread_as_percent_of_the_mean_size": 16}}, "explaining_quantities": {"about": "These are for the first supercell, and the charges that came out stable, except those whose energy is only an estimate. Each functional relaxes from the last one's structure, and stops once it's predicted to gain under 8 meV more (16 in r²SCAN, after its first step), so distances may be a few hundredths of an Å off its own minimum, or still the last one's. One k-point can split bonds that should be equal, by as much as 6% for a soft centre in a narrow gap, and so a splitting of that size doesn't show a real distortion. A guest's move off its site may be false too. Orbitals are Kohn–Sham ones at the supercell's one k-point, which misses the band edges, and count from that functional's own valence-band top with no correction for the cell's charge, so they aren't transition levels. The nearest atoms needn't all be bonded.", "host_band_edges_on_r²SCAN+rVV10's_structure_with_the_mean_potentials_aligned": {"r²SCAN+rVV10": {"valence_band_top_eV": 0.0, "conduction_band_bottom_eV": 1.1}, "HSE06": {"valence_band_top_eV": -0.16, "conduction_band_bottom_eV": 1.3}}, "host_static_permittivity_in_r²SCAN_principal_values": [17.0, 17.6, 21.9], "r²SCAN+rVV10": {"moments_and_shares": "within VASP's atomic spheres", "nearest_atoms_of_the_replaced_atom_Å": {"Ge": [2.55, 2.55, 2.58]}, "by_charge": {"0": {"nearest_atoms_Å": {"Ge": [2.0, 2.0, 2.01]}, "guest_off_its_site_Å": 0.59, "largest_move_of_a_host_atom_Å": 0.45, "the_cell's_moment_μB": 0, "highest_filled_orbital": {"eV": -0.19, "percent_on_the_guest": 1}, "lowest_empty_orbital": {"eV": 1.26, "percent_on_the_guest": 1}}, "-2": {"is_settled": false, "nearest_atoms_Å": {"Ge": [1.9, 1.94, 2.18]}, "guest_off_its_site_Å": 0.83, "largest_move_of_a_host_atom_Å": 1.34, "the_cell's_moment_μB": 0, "highest_filled_orbital": {"eV": 0.59, "percent_on_the_guest": 4}, "lowest_empty_orbital": {"eV": 1.28, "percent_on_the_guest": 1}}}}, "HSE06": {"moments_and_shares": "Hirshfeld's and Voronoi's, in our DFT code", "nearest_atoms_of_the_replaced_atom_Å": {"Ge": [2.54, 2.55, 2.56]}, "by_charge": {"0": {"nearest_atoms_Å": {"Ge": [1.98, 2.0, 2.01]}, "guest_off_its_site_Å": 0.6, "largest_move_of_a_host_atom_Å": 0.46, "the_cell's_moment_μB": 0, "highest_filled_orbital": {"eV": -0.2, "percent_on_the_guest": 1}, "lowest_empty_orbital": {"eV": 1.64, "percent_on_the_guest": 1}}, "-2": {"nearest_atoms_Å": {"Ge": [1.88, 1.92, 2.19]}, "guest_off_its_site_Å": 0.84, "largest_move_of_a_host_atom_Å": 1.35, "the_cell's_moment_μB": 0, "highest_filled_orbital": {"eV": 0.65, "percent_on_the_guest": 3}, "lowest_empty_orbital": {"eV": 1.66, "percent_on_the_guest": 1}}}}, "DD-RSH-CAM": {"moments_and_shares": "Hirshfeld's and Voronoi's, in our DFT code", "nearest_atoms_of_the_replaced_atom_Å": {"Ge": [2.55, 2.56, 2.57]}, "by_charge": {"0": {"nearest_atoms_Å": {"Ge": [1.97, 1.98, 1.99]}, "guest_off_its_site_Å": 0.62, "largest_move_of_a_host_atom_Å": 0.47, "the_cell's_moment_μB": 0, "highest_filled_orbital": {"eV": -0.19, "percent_on_the_guest": 0}, "lowest_empty_orbital": {"eV": 1.59, "percent_on_the_guest": 1}}, "-2": {"nearest_atoms_Å": {"Ge": [1.87, 1.91, 2.16]}, "guest_off_its_site_Å": 0.85, "largest_move_of_a_host_atom_Å": 1.34, "the_cell's_moment_μB": 0, "highest_filled_orbital": {"eV": 0.63, "percent_on_the_guest": 3}, "lowest_empty_orbital": {"eV": 1.61, "percent_on_the_guest": 1}}}}}, "structure": {"host": {"relaxed_in": "r²SCAN+rVV10", "relaxed_by": "our DFT code", "cell": {"a": 5.879, "b": 5.879, "c": 11.485, "alpha": 101.76, "beta": 102.22, "gamma": 100.71}, "sites": [["Ge", "2i", 0.1277, 0.246, 0.1248], ["Ge", "2i", 0.2418, 0.616, 0.6208], ["Ge", "2i", 0.2437, 0.8702, 0.3798], ["Ge", "2i", 0.3627, 0.2547, 0.8678], ["Se", "2i", 0.2075, 0.697, 0.1512], ["Se", "2i", 0.2975, 0.8064, 0.8498], ["Se", "2i", 0.3033, 0.2989, 0.3545], ["S", "2i", 0.1889, 0.2112, 0.6502]], "starting_structure": "an ordered model of a disordered alloy, made by putting other elements into a structure from the Materials Project or the Crystallography Open Database and relaxing it with the learned potential PET-OMat"}, "defect_in_r²SCAN+rVV10": {"supercell_vectors_Å": [[-11.759, 0.017, -0.021], [3.539, -2.952, -10.849], [-3.71, -11.548, 0.007]], "the_16_nearest_atoms_from_the_guest_by_charge_Å": {"0": [["Ge", -0.63, 0.47, 1.84], ["Ge", 1.86, 0.43, -0.58], ["Ge", -0.11, -1.91, -0.63], ["S", 2.69, 0.18, 1.72], ["Se", 0.26, -2.66, 1.78], ["S", -3.05, 0.19, 1.57], ["Se", -0.85, 3.03, 1.64], ["Se", 2.02, 3.02, -0.49], ["Se", -2.62, -2.63, -0.5], ["Ge", -3.64, 0.57, -0.77], ["Ge", -1.3, 3.45, -0.85], ["Ge", -1.68, 1.36, -3.51], ["Ge", 2.78, -2.24, 2.06], ["Se", 0.83, 1.71, -3.74], ["Se", 3.2, -2.71, -0.45], ["Se", -1.55, -1.17, -3.76]], "-2, not settled": [["Ge", 0.26, 0.19, 1.87], ["Ge", 1.17, -1.4, -0.65], ["Ge", -2.13, 0.0, -0.48], ["S", -2.18, -0.22, 1.93], ["Ge", -0.22, 3.11, -0.63], ["Se", 0.16, 2.82, 1.86], ["Ge", 3.42, -0.02, -0.47], ["Se", -1.74, -2.99, -0.33], ["Se", 1.27, -2.81, 1.67], ["Ge", -0.66, 0.97, -3.35], ["Se", -2.67, 2.61, -0.37], ["Se", -0.53, -1.56, -3.63], ["Ge", -2.11, -2.65, 2.12], ["Se", 3.07, 2.59, -0.32], ["Se", 1.85, 1.33, -3.58], ["S", 3.88, -0.23, 1.84]]}}}, "notes": {"on all the methods": ["Charges from +2 to −2 were calculated, in a supercell of 64 atoms whose images lie 11.8 Å apart. There, at one mean-value k-point, away from Γ, VASP relaxed 127 defect structures with PBEsol, and then, with r²SCAN+rVV10, the best at each charge that the defect held. A relaxation stops, often at its first step in the second functional, once it is predicted to gain under 4 meV more in the first or 8 meV in the second (16 after its first step), and that gain is counted. One that runs out of steps may have up to 50 meV left. The size correction (after Kumagai and Oba) uses a static permittivity of 17 to 22 by axis. Of the structures in PBEsol, 36 began from random distortions on the reported site, at charges of 0, −1 and −2, and 22 of these came to no usable end. Where PBEsol left other forms near the best there, the lowest few were relaxed in r²SCAN+rVV10 too. Last, three in PBEsol began from the best structure of a nearby charge. That stage found no clearly lower state that is counted. Each of three sites of Se had its own search through the charges. The numbers here are for the site Se1, on which the defect costs least in r²SCAN+rVV10, to within 0.1 eV, in mid-gap.", "The levels on the other sites are only for information, and are from r²SCAN+rVV10's energies in the first supercell, counted from HSE06's valence-band top. On Se2 it costs 0.02 eV more in mid-gap, and has no level in the gap. On Se3 it costs 0.05 eV more in mid-gap, and has no level in the gap.", "An electron that might trap itself beside it wasn't sought.", "Only the nearest neighbours are listed, so longer bonds may be left out.", "An element's sites are numbered in the order in which the structure lists them.", "Every value leaves out spin–orbit coupling, which in r²SCAN+rVV10 hardly changes the host's gap.", "The host was relaxed with its symmetry kept. On a coarser k-mesh that both codes took, VASP's gap with the supercell's PAW files differs from our DFT code's in HSE06 by −0.006 eV (−0.4%), and in DD-RSH-CAM by +0.026 eV (+1.8%).", "DD-RSH-CAM's share of exact exchange comes from the electronic permittivity in r²SCAN, and wasn't made self-consistent. Fitted to the screening in the random-phase approximation on r²SCAN's bands, its inverse range is 1.24 Å⁻¹.", "The search can still miss a lower structure. In 91 settled defects of a random sample, twelve further random starting structures at each charge that they held lowered the least energy at some Fermi level by over 0.1 eV in 11, in r²SCAN's first supercell. The median of those falls was 0.4 eV (17% of the gap), and the largest 1.9 eV. Counting unstable charges too, 27 of 424 states fell by over 0.1 eV. This record's values include no such further random structures.", "To scale any error here, 0.1 eV is 6.9% of this crystal's gap in HSE06. The tests and other runs of ours that the methods' notes cite mostly used earlier builds of the programs."], "on r²SCAN+rVV10": ["Aligned by the mean electrostatic potential, HSE06's valence-band top lies 0.16 eV below r²SCAN+rVV10's, and its conduction-band bottom 0.19 eV above r²SCAN+rVV10's, whose gap is 1.10 eV with the supercell's settings. Unless it is said below, a deep level stays put while those edges move, so its depth changes by that edge's shift.", "With r²SCAN+rVV10, VASP also relaxed the states that are stable or nearly so in a larger supercell, of 144 atoms whose images lie 15.6 Å apart, and corrected them likewise. That changed their energies by −0.04 eV at 0, −0.14 eV at −1 and −0.10 eV at −2. In that cell they and the perfect crystal were last relaxed with four k-points in place of one, which by itself changed their energies by up to 0.03 eV. The results include those changes, while the structures and the relaxation that follows a capture are the first cell's. Any other charge takes the change of the nearest one that was repeated. Counting from the valence-band top, the first cell alone gave (0/−2) at 1.36 eV. Not all of that is settled.", "At a charge of 0, it has 3 Ge at 2.00 Å, where Se had 3 Ge at 2.55 Å, and lies 0.6 Å off the site. At a charge of −2, it has 3 Ge at 1.90 to 2.18 Å, where Se had 3 Ge at 2.55 Å (of which 1 Ge is now 3.45 Å away), and lies 0.8 Å off the site, and one Ge atom has moved 1.3 Å towards the defect's site.", "These energies put the crystal 31 meV per atom above its competing phases of other formulas, so it is taken as level with them, which narrows the chemical potentials' range or fixes them.", "At a charge of −2 the defect can capture a hole from the valence-band top, which frees 1.21 eV. Its luminescence isn't settled, since its level (−1/−2) turns on whether one of its orbitals moves with a band edge, which is in doubt, so these numbers are only for information. The atoms then move, by 4.7 amu^½ Å in mass-weighted distance, and give 0.26 eV to phonons, so the emission peaks at 0.95 eV. Of that relaxation, 0.05 eV is the correction for the cell's size, mostly for the ions' polarisation beyond it. The motion and its forces are only those within the cell. By the forces that set off that motion, the phonons' mean energy is 24 meV, and so the Huang–Rhys factor is 11. That makes the band 0.18 eV wide at half its height in the cold, and 0.28 eV at 300 K. The two states' parabolas cross 0.89 eV up, which is the classical barrier to capture without light. Any error in HSE06's gap passes into these energies. This capture is at the level (−1/−2), 1.21 eV above the valence-band top and 0.24 eV below the conduction-band bottom. That isn't among the levels above, since the state at a charge of −1 misses being stable by 0.11 eV where it comes nearest. In that state, with one unpaired electron and 58% of the atoms' spin on two Ge, it has 3 Ge at 1.89 to 2.30 Å, where Se had 3 Ge at 2.55 Å (of which 1 Ge is now 3.42 Å away), and lies 0.9 Å off the site, and one Ge atom has moved 1.1 Å towards the defect's site.", "The energy at a charge of −2 turns on whether one of its orbitals shifts with a band edge from r²SCAN to HSE06, so neither that nor its levels are settled. Whether a charge more negative than 0 is stable isn't known, since that turns on an energy that this method can't give.", "These numbers aren't settled, and are only for information. With the Fermi level at the valence-band top, the formation energy came out at 2.51 eV at a charge of −1 and 3.72 eV at −2. Counted from the valence-band top, the runs put the level (0/−2) at 1.32 eV.", "With the Fermi level at the valence-band top, the formation energy is 2.75 eV at a charge of +2. By these runs that charge is never stable, and in a larger cell the defect may not keep it.", "O₂ is taken as no richer than at 1000 K and 1 bar, and all else is at 0 K.", "The chemical potentials rest on energies at 0 K in r²SCAN+rVV10, by our DFT code, of the elements, the host and any competing phases, each relaxed within its symmetry and searched for lower magnetic states in small cells. Those phases were picked from lists of known and predicted crystals by earlier calculations and learned potentials' estimates, so one may have been missed. Unmeasured cells that seem to be only the host with a little of the guest weren't counted."], "on HSE06": ["Our DFT code then relaxed the perfect cell and four of the defect's structures in HSE06, on the same lattice but without dispersion forces. The perfect cell's atoms moved by up to 0.02 Å, which gained 0.02 eV, and the defect's structures were given the same moves beforehand. The valence-band top and the gap of 1.47 eV are HSE06's by our DFT code for the crystal's own cell, whose atoms were relaxed likewise, but on a k-mesh and with its symmetry kept. That widened the gap by 0.01 eV.", "At each structure's end our DFT code searched for a lower electronic state, with the net spin free. The atoms were held in that search, so it can miss a state that is lower only once they have moved. For the states that count it found none more than 0.03 eV lower.", "With r²SCAN+rVV10, VASP also relaxed the states that are stable or nearly so in a larger supercell, of 144 atoms whose images lie 15.6 Å apart, and corrected them likewise. That changed their energies by −0.04 eV at 0, −0.14 eV at −1 and −0.10 eV at −2. In that cell they and the perfect crystal were last relaxed with four k-points in place of one, which by itself changed their energies by up to 0.03 eV. HSE06 wasn't run in that cell, and its energies at those charges are given the same changes. Any other charge takes the change of the nearest one that was repeated.", "As the Fermi level rises through the gap, the defect's charge goes from 0 to −2. (0/−2) lies 1.42 eV above the valence-band top and 0.05 eV below the conduction-band bottom. It takes more than one electron at once, but there the charge −1 lies 0.03 eV higher, so near that a negative U isn't shown. No positive state was found to be stable in the gap.", "Counting from the valence-band top, the study from r²SCAN+rVV10's energies, in HSE06's gap of 1.46 eV on r²SCAN's structure, has (0/−2) at 1.32 eV. Not all of that study's levels are settled.", "At a charge of 0, it has 3 Ge at 1.98 to 2.01 Å, where Se had 3 Ge at 2.55 Å, and lies 0.6 Å off the site. At a charge of −2, it has 3 Ge at 1.88 to 2.19 Å, where Se had 3 Ge at 2.55 Å (of which 1 Ge is now 3.48 Å away), and lies 0.8 Å off the site, and one Ge atom has moved 1.4 Å towards the defect's site.", "The defect's own relaxation in HSE06 gained 0.02 eV at +2, 0.01 eV at 0, 0.13 eV at −1 and 0.02 eV at −2.", "That near the conduction-band bottom, and at so high a charge, (0/−2) may not lie in the gap at all, given the error of the correction for the cell's size."], "on DD-RSH-CAM": ["Our DFT code then relaxed the perfect cell and four of the defect's structures in DD-RSH-CAM, on the same lattice but without dispersion forces. The perfect cell's atoms moved by up to 0.02 Å, which gained 0.01 eV, and the defect's structures were given the same moves beforehand. The valence-band top and the gap of 1.41 eV are DD-RSH-CAM's by our DFT code for the crystal's own cell, whose atoms were relaxed likewise, but on a k-mesh and with its symmetry kept. That hardly changed the gap. DD-RSH-CAM's share of exact exchange falls from 100% at short range to 8% at long range, which is the inverse of the crystal's electronic permittivity, and is half way between at 0.4 Å.", "At each structure's end our DFT code searched for a lower electronic state, with the net spin free. The atoms were held in that search, so it can miss a state that is lower only once they have moved. For the states that count it found none more than 0.03 eV lower.", "With r²SCAN+rVV10, VASP also relaxed the states that are stable or nearly so in a larger supercell, of 144 atoms whose images lie 15.6 Å apart, and corrected them likewise. That changed their energies by −0.04 eV at 0, −0.14 eV at −1 and −0.10 eV at −2. In that cell they and the perfect crystal were last relaxed with four k-points in place of one, which by itself changed their energies by up to 0.03 eV. DD-RSH-CAM wasn't run in that cell, and its energies at those charges are given the same changes. Any other charge takes the change of the nearest one that was repeated.", "As the Fermi level rises through the gap, the defect's charge goes from 0 to −2. (0/−2) lies 1.37 eV above the valence-band top and 0.04 eV below the conduction-band bottom. It takes more than one electron at once, but there the charge −1 lies 0.01 eV higher, so near that a negative U isn't shown. No positive state was found to be stable in the gap.", "Counting from the valence-band top, the study from r²SCAN+rVV10's energies, in HSE06's gap of 1.5 eV, has (0/−2) at 1.32 eV. That puts (0/−2) 0.13 eV below HSE06's conduction-band bottom. Not all of that study's levels are settled.", "At a charge of 0, it has 3 Ge at 1.97 to 1.99 Å, where Se had 3 Ge at 2.55 Å, and lies 0.6 Å off the site. At a charge of −2, it has 3 Ge at 1.87 to 2.16 Å, where Se had 3 Ge at 2.55 Å (of which 1 Ge is now 3.49 Å away), and lies 0.8 Å off the site, and one Ge atom has moved 1.3 Å towards the defect's site.", "The defect's own relaxation in DD-RSH-CAM gained 0.05 eV at +2, 0.03 eV at 0, 0.17 eV at −1 and 0.04 eV at −2.", "That near the conduction-band bottom, and at so high a charge, (0/−2) may not lie in the gap at all, given the error of the correction for the cell's size."]}, "run_times": ["HSE06 single point, with a search for lower states, in our DFT code (64 atoms): 1,299 s on 8 vCPUs (Intel Xeon).", "HSE06 relaxation, with a search for lower states, in our DFT code, 5 runs (64 atoms): 675 to 2,847 s each on 8 vCPUs (AMD EPYC, Intel Xeon).", "HSE06 band edges of the host in our DFT code, 2 runs (16 atoms): 54 to 114 s each on 16 vCPUs (AMD EPYC, Intel Xeon).", "HSE06 relaxation of the host's own cell in our DFT code (16 atoms): 236 s on 8 vCPUs (Intel Xeon).", "DD-RSH-CAM single point, with a search for lower states, in our DFT code (64 atoms): 1,185 s on 8 vCPUs (Intel Xeon).", "DD-RSH-CAM relaxation, with a search for lower states, in our DFT code, 5 runs (64 atoms): 1,027 to 4,081 s each on 8 vCPUs (AMD EPYC, Intel Xeon).", "DD-RSH-CAM band edges of the host in our DFT code, 2 runs (16 atoms): 130 to 144 s each on 16 vCPUs (Intel Xeon).", "DD-RSH-CAM relaxation of the host's own cell in our DFT code (16 atoms): 495 s on 8 vCPUs (Intel Xeon).", "HSE06 single point of a reference in our DFT code, 2 runs (2 to 3 atoms): 10 to 26 s each on 8 vCPUs (AMD EPYC).", "r²SCAN+rVV10 single point, with a search for lower states, in our DFT code, 3 runs (64 atoms): 108 to 224 s each on 8 vCPUs (Intel Xeon).", "r²SCAN+rVV10 single point of a reference in our DFT code, 2 runs (2 to 3 atoms): 4 to 19 s each on 8 vCPUs (AMD EPYC)."]}